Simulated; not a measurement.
{"formula": "MgZn4Te5", "space_group": "P3m1", "property": "refractive index and optical absorption", "method": {"name": "r²SCAN+rVV10 by independent particles, moved to HSE06's gap, without excitons, local fields, phonons or spin–orbit coupling", "program": "dft", "known_error": "In our tests on 54 crystals with direct gaps over 1.2 eV, it missed the refractive index measured below the gap by 3% on average, while Abbe numbers were about a quarter too high, and absorption near the edge was often only half the measured."}, "notes": ["If p, d or f levels of Te form a band edge, spin–orbit coupling mixes them, which can shrink the spread between polarisations.", "The onsets share the error of HSE06's gap. In our tests on 150 semiconductors to which it gave 1 to 4 eV, HSE06 missed the measured gap by 0.3 eV on average, and was up to about 1 eV too narrow in ionic ones.", "The remaining notes are on the crystal's structure and ground state.", "The gap in r²SCAN+rVV10 is typically 20 to 30% too narrow, by our tests.", "With spin–orbit coupling a gap in r²SCAN+rVV10 is usually too narrow, so it needn't be nearer the real one than the gap without."], "caution": "Some of these results are doubtful; see the notes after them.", "structure": {"cell": {"a": 4.33, "c": 35.871}, "sites": [["Mg", "1a", 0, 0, 0], ["Mg", "1a", 0, 0, 0.206], ["Zn", "1a", 0, 0, 0.4065], ["Zn", "1a", 0, 0, 0.6025], ["Zn", "1a", 0, 0, 0.7985], ["Zn", "1b", "1/3", "2/3", 0.1025], ["Zn", "1b", "1/3", "2/3", 0.3086], ["Zn", "1b", "1/3", "2/3", 0.5045], ["Zn", "1b", "1/3", "2/3", 0.7005], ["Zn", "1b", "1/3", "2/3", 0.8964], ["Te", "1a", 0, 0, 0.0778], ["Te", "1a", 0, 0, 0.2838], ["Te", "1a", 0, 0, 0.4801], ["Te", "1a", 0, 0, 0.6761], ["Te", "1a", 0, 0, 0.8721], ["Te", "1b", "1/3", "2/3", 0.1759], ["Te", "1b", "1/3", "2/3", 0.3821], ["Te", "1b", "1/3", "2/3", 0.5781], ["Te", "1b", "1/3", "2/3", 0.7741], ["Te", "1b", "1/3", "2/3", 0.9699]], "relaxed_in": "r²SCAN+rVV10", "starting_structure": "a calculated one from the Alexandria database"}, "values": {"refractive_index_at_long_wavelengths": 2.62, "electronic_permittivity": 6.87, "refractive_index_at_589_nm": 2.86, "birefringence_at_long_wavelengths": 0.009, "birefringence_at_589_nm": 0.005, "abbe_number": null, "onset_of_direct_absorption_at_1_per_μm_eV": 2.43, "onset_above_band_gap_eV": 0.14, "onset_of_direct_absorption_at_10_per_μm_eV": 3.37, "direct_absorption_at_589_nm_per_μm": 0, "efficiency_of_an_ideal_solar_cell_0.5_μm_thick_by_direct_absorption_percent": 13.7}, "ground_state": {"method": "r²SCAN+rVV10", "program": "dft", "energy_above_hull_meV_per_atom": 17, "magnetic_order": "none"}, "notes_on_the_results": {"notes": ["Every transition is moved up by 0.46 eV, which makes the least direct gap 2.29 eV, as in HSE06. That is also its band gap.", "The transition across r²SCAN+rVV10's least direct gap, at Γ, is allowed: its Kane energy 2|p|²/m is 5.20 eV, as a mean over polarisations (7.8 across c and 0.00 along c). That is summed over the 2 transitions within about 0.03 eV of the lowest.", "Some polarisation reaches 1 per μm at 2.36 eV, and at 2.48 eV all of them do, a spread of 0.11 eV. By axis, it is first reached at 2.36 eV across c and 2.48 eV along c.", "Up to 9 eV, the mean ε₂, smoothed, has peaks of 15 at 4.9 eV and 13 at 6.1 eV.", "The mean index rises by 0.2436 from 656 to 486 nm, for an Abbe number of 7.7, which doesn't count, since the crystal absorbs at or near those wavelengths.", "Sunlight (AM1.5G) offers 9.1 mA/cm² above the band gap of 2.29 eV, of which a film 500 nm thick on a mirror, with no reflection at its front, absorbs 7.5. With only the radiative loss of a perfect absorber with that gap, a film's efficiency would be 13.7%.", "Spin–orbit coupling, which is left out, narrows the least direct gap by 0.31 eV, and may move the onsets by as much. The absorption at 589 nm could then be much stronger. A solar cell's efficiency could be far from this one.", "The remaining notes are on the crystal's structure and ground state.", "The ground state's band edges weren't searched for again with spin–orbit coupling, so its gap with that may be too wide."]}, "run_times": {"this_property": ["HSE06 single point with band energies (20 atoms, 27 k-points, bands at 1 k-point): 83 s on 16 vCPUs (AMD EPYC).", "r²SCAN+rVV10 single point with independent-particle optics, 2 runs (20 atoms, 49 k-points): 94 s (1 k-point for the optics, 38 empty bands) and 30 min (103 empty bands) on 4 vCPUs (AMD EPYC).", "Together these used 2.5 vCPU-hours."]}}